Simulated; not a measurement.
{"conductor": "PtAl2 (fluorite)", "fault": "Al-rich antiphase boundary on (1 1 1), with the vector 1/2[1 0 0]", "series": ["Planar faults in PtAl2 (fluorite)", "The Al-rich antiphase boundary on (1 1 1), with the vector 1/2[1 0 0], in fluorite conductors"], "method_of_the_energies": "Plane-wave PAW DFT in our DFT code, at 0 K, without vibrations or spin–orbit coupling. The periodic cell has 41 atoms, and two faults about 24 Å apart, which an inversion makes alike. r²SCAN relaxed its atoms (to 0.015 eV/Å, on a coarser mesh, and without the program's test for saddles) and its third vector. The energies are single points on a mesh of 390 k-points in the whole zone, in a single layer along the normal, with a Gaussian smearing of 0.15 eV extrapolated to none, and with the search for lower electronic states on. Those in PBEsol and RPBE are on r²SCAN's structures, scaled evenly to each method's own bulk volume. The plane waves fade out smoothly around 570 eV in r²SCAN, 450 eV in PBEsol and 450 eV in RPBE. The fault's energy is the excess over the perfect crystal, on the same k-points in the plane, so that much of their error cancels. This fault is off the crystal's composition, so its energy depends on the chemical potential of Al. It's given at that of elemental Al, the highest possible, at which the compound needn't be stable. It rises by 1.06 J/m² for each eV by which that potential is lower.", "method_of_the_resistance": "Landauer transmission at zero bias between two semi-infinite perfect crystals, from plane-wave PAW DFT in our DFT code, in r²SCAN, PBEsol, LAK (the meta-GGA of Lebeda, Aschebrock and Kümmel) and PBEsol+SOC (with spin–orbit coupling), all on one structure. The junction's potential comes from a slab of 47 atoms, with about 15 Å or more of each crystal, k-points that span 38 Å or more, a Gaussian smearing of 0.1 eV and no search for lower electronic states. The program then solved that slab again with Fermi–Dirac occupations at 300 K, on k-points that it chose for an error of 2% in the resistance (400 inequivalent ones in r²SCAN, where the table of runs counts the first run's). Each crystal's potential comes from a bulk run of its own. The plane waves fade out smoothly around 570 eV in r²SCAN, 330 eV in PBEsol, 570 eV in LAK and 330 eV in PBEsol+SOC. The conductance per area, G, is averaged over the electrons' energies at 300 K, with the atoms at rest, and is summed over 1,426 inequivalent k-points in r²SCAN, which the program refined. With G₁ and G₂ the perfect crystals' ballistic conductances, the specific resistance is 1/G − (1/G₁ + 1/G₂)/2, a formula that takes the arriving electrons' directions to be randomised. 1 fΩ m² is 10⁻¹⁵ Ω m². The junction is one fault of the periodic cell, cut midway to the next on each side, and not relaxed again.", "structure_found_by": "The crystal above a plane was moved by the vector, which has a part along the normal, so that atomic layers are missing or doubled there. The plane's place was chosen to leave it Al-rich. r²SCAN relaxed that from a shaken start, in its smallest repeat. So it's the sharp fault, with no search for a wider or rebuilt one.", "tests": "For four faults in Cu, Ru and NiAl, a cell about 1.5 times as long, on finer meshes, changed the energy by under 1% and the resistance by under 3%. On 15 ordered grain boundaries in 11 conductors, 25 Å of each crystal in the slab changed the resistance by at most 0.5%. As a second code, SIESTA with TBtrans repeated 21 of our smaller general boundaries and faults in PBEsol, on the same structures and by the same formula. Of those, 9 had guests, and all were drawn at random. Our DFT code's whole resistance differed from SIESTA's by a median 0.9%, and by at most 19%.", "lab_check": "We found no usable measurement of the resistance of a boundary or fault in such a compound. On elemental metals' clean boundaries this method missed its lab check, as in earlier studies, since real polycrystals resisted up to several times as much. These energies haven't been compared with measurements.", "geometry": {"r²SCAN_lattice_constants_A": [5.906, 5.906, 5.906], "further_slide_as_it_relaxed_A": 0.0, "Al_atoms_beyond_the_formula's_per_nm2": 6.6}, "energy_at_the_chemical_potential_of_elemental_Al_J_m2": {"r²SCAN": 0.637, "PBEsol": 0.625, "RPBE": 0.584}, "resistance": {"r²SCAN": {"specific_resistance_fOhm_m2": 0.592, "conductance_per_fOhm_m2": 0.599, "perfect_crystal's_ballistic_conductance_per_fOhm_m2": 0.928, "percent_of_channels_reflected": 35.5, "program's_estimate_of_the_k_sum's_error_in_the_conductance_percent": 0.8}, "PBEsol": {"specific_resistance_fOhm_m2": 0.567, "conductance_per_fOhm_m2": 0.6084, "perfect_crystal's_ballistic_conductance_per_fOhm_m2": 0.929, "percent_of_channels_reflected": 34.5, "program's_estimate_of_the_k_sum's_error_in_the_conductance_percent": 0.9}, "LAK": {"specific_resistance_fOhm_m2": 0.579, "conductance_per_fOhm_m2": 0.6042, "perfect_crystal's_ballistic_conductance_per_fOhm_m2": 0.929, "percent_of_channels_reflected": 35.0, "program's_estimate_of_the_k_sum's_error_in_the_conductance_percent": 0.9}, "PBEsol+SOC": {"specific_resistance_fOhm_m2": 0.706, "conductance_per_fOhm_m2": 0.5471, "perfect_crystal's_ballistic_conductance_per_fOhm_m2": 0.892, "percent_of_channels_reflected": 38.6, "program's_estimate_of_the_k_sum's_error_in_the_conductance_percent": 0.9}}, "its_range_across_methods_as_percent_of_their_mean": 22.8, "resistivity_that_one_such_fault_across_a_line_every_10_nm_would_add_uOhm_cm": {"r²SCAN": 5.92, "PBEsol": 5.67, "LAK": 5.79, "PBEsol+SOC": 7.06}, "copper_by_the_same_methods": {"of": "the mean of six asymmetric high-angle grain boundaries", "specific_resistance_fOhm_m2": {"r²SCAN": 0.185, "PBEsol": 0.184, "LAK": 0.19}, "this_one's_over_that": {"r²SCAN": 3.2, "PBEsol": 3.1, "LAK": 3.0}}, "the_fault": {"about": "In r²SCAN, against the perfect crystal with as many atoms, so that the excess volume and the changes in pairs include the change of composition. An atom is disturbed if its dozen or so nearest neighbours lie, as a root mean square, over 0.26 Å from their places on either side, where one of the wrong element counts as missing.", "repeat's_area_A2": 15.1, "excess_volume_A3_per_A2": 0.46, "disturbed_atoms_per_nm2": 33.1, "thickness_of_their_layer_A": 5.0, "change_in_pairs_within_2.76_A_per_nm2": {"Al–Al": 0.0, "Al–Pt": -17.7, "Pt–Pt": 0.0}, "shortest_distances_A": {"Al–Al": {"here": 2.92, "in_the_bulk": 2.95}, "Al–Pt": {"here": 2.47, "in_the_bulk": 2.56}, "Pt–Pt": {"here": 4.16, "in_the_bulk": 4.18}}, "roomiest_hole's_distance_to_its_atoms_A": {"here": 2.56, "in_the_bulk": 2.56}}, "structure": {"repeat_in_the_plane_A": [[4.1758, 0.0, 0.0], [2.0879, 3.6164, 0.0]], "lower_crystal": {"fills_the_heights_below_A": 0.0, "vectors_A": [[-2.0879, -3.6164, 0.0], [2.0879, -3.6164, 0.0], [0.0, -2.4109, 3.4096]], "atoms_A": [["Al", 4.176, 2.411, -5.967], ["Al", 4.176, 2.411, -0.852], ["Pt", 4.176, 2.411, -8.524]]}, "atoms_between_A": [["Al", 2.087, 1.207, 0.849], ["Pt", 4.175, 2.413, 1.705], ["Al", 0.0, 0.001, 2.54], ["Al", 4.177, 2.412, 4.268], ["Pt", 0.001, 0.001, 5.096], ["Al", 2.089, 1.207, 5.984], ["Al", 0.001, 0.001, 7.648], ["Pt", 2.089, 1.206, 8.543], ["Al", 4.177, 2.412, 9.32], ["Al", 2.086, 1.203, 11.019], ["Al", 2.084, 3.61, 12.722], ["Pt", 2.084, 1.199, 13.493], ["Al", 4.173, 2.405, 14.399], ["Al", 2.085, 1.198, 16.053], ["Pt", 4.173, 2.403, 16.95], ["Al", 2.085, 3.609, 17.778], ["Al", 4.173, 2.403, 19.505], ["Pt", 2.086, 3.608, 20.342], ["Al", 2.086, 1.197, 21.204], ["Al", -0.003, -0.004, 22.903], ["Pt", 2.086, 1.202, 23.757]], "upper_crystal": {"fills_the_heights_above_A": 24.183, "vectors_A": [[-2.0879, -3.6164, 0.0], [2.0879, -3.6164, 0.0], [0.0, -2.4109, 3.4096]], "atoms_A": [["Al", 2.086, 1.202, 26.314], ["Al", 2.086, 1.202, 31.428], ["Pt", 2.086, 1.202, 23.757]]}}, "run_times": ["r²SCAN relaxation of the bulk, in our DFT code, 2 runs (1 to 3 atoms): 7 to 8 s each on one H100.", "r²SCAN relaxation of the faulted cell, in our DFT code (41 atoms): 261 s on 16 vCPUs (Intel Xeon).", "r²SCAN single points of the grains' perfect crystals, in our DFT code, 2 runs (3 atoms): 78 to 196 s each on 16 vCPUs (Intel Xeon, Intel Xeon 6975P-C).", "r²SCAN single point of the bicrystal, in our DFT code (41 atoms): 885 s on 16 vCPUs (Intel Xeon Platinum 8488C).", "PBEsol relaxation of the bulk, in our DFT code, 2 runs (1 to 3 atoms): 5 to 13 s each on 16 vCPUs (AMD EPYC, Intel Xeon).", "PBEsol single point of the bicrystal, in our DFT code (41 atoms): 271 s on 16 vCPUs (Intel Xeon 6975P-C).", "PBEsol single points of the grains' perfect crystals, in our DFT code (3 atoms): 87 s on 16 vCPUs (Intel Xeon 6975P-C).", "RPBE relaxation of the bulk, in our DFT code, 2 runs (1 to 3 atoms): 6 to 11 s each on 16 vCPUs (AMD EPYC).", "RPBE single point of the bicrystal, in our DFT code (41 atoms): 288 s on 16 vCPUs (Intel Xeon).", "RPBE single points of the grains' perfect crystals, in our DFT code (3 atoms): 103 s on 16 vCPUs (Intel Xeon).", "r²SCAN single point of elemental Al, in our DFT code (1 atoms): 7 s on one H200.", "PBEsol single point of elemental Al, in our DFT code (1 atoms): 6 s on 16 vCPUs (AMD EPYC).", "RPBE single point of elemental Al, in our DFT code (1 atoms): 6 s on 16 vCPUs (AMD EPYC).", "r²SCAN transmission in our DFT code (47 atoms): 545 s on 32 vCPUs (AMD EPYC).", "PBEsol transmission in our DFT code (47 atoms): 213 s on 32 vCPUs (AMD EPYC).", "LAK transmission in our DFT code (47 atoms): 2,785 s on 32 vCPUs (AMD EPYC 9755).", "PBEsol+SOC transmission in our DFT code (47 atoms): 112 s on one H100."]}